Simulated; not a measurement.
{"formula": "ZnBe3Te4", "space_group": "P-43m", "property": "point defect", "of": {"defect": "Cr on Zn's site"}, "method": {"name": "r²SCAN supercell at one k-point, searched from several starting structures in PBEsol, corrected for its size, and set against HSE06's band edges", "program": "VASP 6.6.1, with our DFT code for the band edges and the permittivity, and pydefect 0.10.1 for the correction", "known_error": "Twenty-nine levels of Ti to Cu, nearly all in tetrahedral semiconductors, were 0.2 eV from measured ones on average, but both in gaps of over 3.5 eV were 0.8 too high; formation energies were 0.5 eV off for Schottky and Frenkel pairs, nearly all in halides, and a like calculation of neutral oxygen vacancies was 0.8 eV off."}, "notes": ["Where Cr has a partly filled d or f shell, its levels are less sure, since r²SCAN misplaces such a shell.", "The remaining notes are on the crystal's structure and ground state.", "The gap in r²SCAN is typically 20 to 30% too narrow, by our tests.", "With spin–orbit coupling a gap in r²SCAN is usually too narrow, so it needn't be nearer the real one than the gap without."], "caution": "Some of these results are doubtful; see the notes after them.", "values": {"host_band_gap_eV": 2.71, "stable_charges": [1, 0, -1], "transition_levels": [{"charges": "+1/0", "above_valence_band_eV": 0.32, "below_conduction_band_eV": 2.39}, {"charges": "0/-1", "above_valence_band_eV": 1.37, "below_conduction_band_eV": 1.34}], "formation_energy_with_fermi_level_at_valence_band_top_eV": {"+2": 1.28, "+1": 0.84, "0": 1.17, "-1": 2.54}, "formation_energy_with_fermi_level_in_mid_gap_eV": 1.17, "growth_for_these_energies": {"favours_the_defect": "most", "chemical_potentials_from_elements_at_0_K_eV": {"Cr": -0.24, "Zn": -0.51}, "in_equilibrium_with": ["the phases into which the crystal would decompose, in its place", "solid BeTe from the Materials Project", "solid ZnTe from the Materials Project", "solid CrBe₂ from our own calculations", "solid Cr₃Te₄ from the Materials Project"]}, "unpaired_electrons": {"+1": 3, "0": 4, "-1": 5}, "capture_of_a_carrier": {"charge_before": -1, "captures": "hole", "zero_phonon_line_eV": 1.37, "relaxation_energy_eV": 0.15, "mean_phonon_energy_meV": 35, "huang_rhys_factor": 4.3, "classical_barrier_to_nonradiative_capture_eV": 2.47, "emission_peak_if_radiative_eV": 1.22, "emission_width_at_300_K_eV": 0.22}}, "structure": {"cell": {"a": 5.777}, "sites": [["Zn", "1a", 0, 0, 0], ["Be", "3c", 0, 0.5, 0.5], ["Te", "4e", 0.2595, 0.2595, 0.2595]], "relaxed_in": "r²SCAN", "starting_structure": "a calculated one, made by putting other elements into a structure from the Materials Project or the Crystallography Open Database and relaxing it with the learned potential PET-OMat"}, "ground_state": {"method": "r²SCAN", "program": "our DFT code", "energy_above_hull_meV_per_atom": 17, "magnetic_order": "none"}, "notes_on_the_results": {"notes": ["Charges from +4 to −2 were calculated, in a supercell of 48 atoms whose images lie 10.0 Å apart. There, at one mean-value k-point, away from Γ, VASP relaxed 35 defect structures with PBEsol, and then, with r²SCAN, the best at each charge that the defect held. A relaxation stops, often at its first step in the second functional, once it is predicted to gain under 4 meV more in the first or 8 meV in the second, and that gain is counted. One that runs out of steps may have up to 50 meV left. The size correction (after Kumagai and Oba) uses a static permittivity of 8.8.", "Aligned by the mean electrostatic potential, HSE06's valence-band top lies 0.28 eV below r²SCAN's, and its conduction-band bottom 0.18 eV above r²SCAN's, whose gap is 2.26 eV with the supercell's settings. These values leave out spin–orbit coupling, which narrows the ground state's gap by 0.28 eV. Unless it is said below, a deep level stays put while those edges move, so its depth changes by that edge's shift.", "At a charge of +1, with three unpaired electrons and 84% of the atoms' spin on one Cr, it has 4 Te at 2.62 to 2.66 Å, where Zn had 4 Te at 2.60 Å. At a charge of 0, with four unpaired electrons and 92% of the atoms' spin on one Cr, it has 4 Te at 2.67 Å, where Zn had 4 Te at 2.60 Å. At a charge of −1, with five unpaired electrons and 94% of the atoms' spin on one Cr, it has 4 Te at 2.65 Å, where Zn had 4 Te at 2.60 Å.", "These energies put the crystal 17 meV per atom above its competing phases of other formulas, which is within the functional's error, so it is taken as level with them, which narrows the chemical potentials' range or fixes them.", "At a charge of −1 the defect can capture a hole from the valence-band top, which frees 1.37 eV. The atoms then move, by 2.6 amu^½ Å in mass-weighted distance, and give 0.15 eV to phonons, so the emission peaks at 1.22 eV. Of that relaxation, 0.05 eV is the correction for the cell's size, mostly for the ions' polarisation beyond it. The motion and its forces are only those within the cell. By the forces that set off that motion, the phonons' mean energy is 35 meV, and so the Huang–Rhys factor is 4.3. That makes the band 0.17 eV wide at half its height in the cold, and 0.22 eV at 300 K. The two states' parabolas cross 2.5 eV up, which is the classical barrier to capture without light. Any error in HSE06's gap passes into these energies. Stiff modes rule the phonons' mean energy, so the Huang–Rhys factor is a lower bound. This isn't the light of a transition within Cr's own d or f shells, which wasn't calculated. In our tests in GaN, this method's emission peaks were 0.15 to 0.9 eV too low.", "With the Fermi level at the valence-band top, the formation energy is 4.88 eV at a charge of +4. By these runs that charge is never stable, and in a larger cell the defect may not keep it.", "With the Fermi level less than 0.18 eV below the conduction-band bottom its energy is below zero, so it would form until it had pushed the Fermi level back.", "Only the nearest neighbours are listed, so longer bonds may be left out. HSE06 often makes so wide a gap too narrow, by a few tenths of an eV or, in the widest, by over 2 eV, so levels may lie further from one edge or both than is given, and one just inside the true gap may be missed. The edges' error also passes into the formation energies of charged states, and of those with a shallow or localised carrier."]}, "run_times": {"this_property": ["Our DFT code, r²SCAN single point (8 atoms, 54 k-points): 6 s on 4 vCPUs (AMD EPYC).", "Our DFT code, HSE06 single point (8 atoms, 54 k-points): 15 s on 16 vCPUs (AMD EPYC).", "Our DFT code, r²SCAN single point with band energies (8 atoms, 5×5×5 k-mesh, bands at 4 k-points): 8 s on 4 vCPUs (AMD EPYC).", "Our DFT code, r²SCAN DFPT Γ-point phonons, permittivity and Born charges with their ground state (8 atoms, 5×5×5 k-mesh, further k-points of its own for the field's response): 18 s on 16 vCPUs (AMD EPYC).", "pydefect, finite-size charge corrections, 37 runs: 1 to 3 s each on 4 vCPUs (AMD EPYC), summing to 80 s.", "Its runs, timed or not, include those on the perfect crystal, and any on an element, but not those behind its hull of competing phases."]}}